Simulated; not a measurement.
{"formula": "PtS2", "space_group": "P-3m1", "property": "the optical frequencies, with the atoms that move in each", "method": {"name": "lattice dynamics at Γ, starting from the crystal as relaxed in vdW-DF3-opt2", "program": "VASP 6.6.1", "run_in": "vdW-DF3-opt2", "as_run": ["VASP calculated the vibrations at Γ from displacements in vdW-DF3-opt2, for the relaxed crystal."], "in_general": "The harmonic frequencies at the zone centre of the primitive cell are calculated in the ground state's own method and magnetic order, for a metal or an insulator. They leave out the longitudinal shift, anharmonicity and the rest of the zone, so they can't show that a crystal is stable. Against 15 or more crystals' measurements, r²SCAN's and HSE06's highest frequency was typically 2 or 3% off, more if soft. Our DFT code gives the force constants, or VASP the forces on displaced atoms, from which our own scripts take them. The scripts impose the crystal's symmetry and the acoustic sum rule, and find the modes."}, "notes": ["VASP calculated the vibrations at Γ from displacements in vdW-DF3-opt2, for the relaxed crystal."], "structure": {"cell": {"a": 3.587, "c": 4.848}, "sites": [["Pt", "1a", 0, 0, 0], ["S", "2d", "1/3", "2/3", 0.2514]], "relaxed_in": "vdW-DF3-opt2", "starting_structure": "a measured one from the Crystallography Open Database"}, "values": {"lowest_optical_vibration_at_Γ_in_cm⁻¹": 290, "highest_vibration_at_Γ_without_the_longitudinal_shift_in_cm⁻¹": 327}, "notes_on_the_results": {"notes": ["Optical vibrations at Γ in cm⁻¹, each with the element that has the largest share of its kinetic energy: 290 (×2, 100% S), 299 (×2, 75% S), 316 (75% S), 327 (100% S). In a polar crystal these are the transverse frequencies.", "Each element's frequency in cm⁻¹, if one of its atoms moved in every primitive cell, all in step, with the other atoms held, as a root mean square over sites and directions: Pt 151 and S 284. That leaves out the forces between an atom and its own copies, the nearest 3.6 Å away, so an atom that moved alone could be far faster. The root mean square of all the frequencies at Γ, with the three acoustic ones as zero, is 248 cm⁻¹."]}, "run_times": {"this_calculation": ["VASP, vdW-DF3-opt2 forces in one displaced cell for Γ phonons, 3 runs (3 atoms, 864 k-points): 42 to 72 s each on 16 vCPUs, summing to 2.9 min."]}}